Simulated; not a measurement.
{"formula": "Eu(SH)Br", "space_group": "P6_3mc", "property": "magnetocrystalline anisotropy and orbital moments", "method": {"name": "r²SCAN with spin–orbit coupling, in the projected form, by second variation, and then self-consistently", "program": "dft", "known_error": "On insulators of Gd and Eu in our tests, the results that passed our checks missed the measured anisotropy by up to 0.4 meV for each such atom. r²SCAN has no unique form for spins that can tilt. On 60 random magnets with small cells, in the DFT code but with older PAW data and coarser k-meshes, the spin–orbit part in its multicollinear form, which we trust less, differed from the projected form's by a median of 21%, and had the other sign for 6."}, "notes": ["These values belong to the calculated collinear order, which may well not be the real one, and another order would have others.", "A half-filled f shell has next to no orbital moment, so its own anisotropy is small. In our tests on gadolinium and on compounds of it and of europium, the results that passed our checks missed the measured anisotropy by up to 0.4 meV for each such atom in insulators, in r²SCAN, and by up to 1.8 in metals, in PBEsol. Semilocal functionals put europium's filled f levels too high, so where they come near the Fermi level the miss can be larger. In our tests on its compounds they mostly came so near that no result passed them.", "The anisotropy is for 0 K, and includes the dipolar energy. We haven't tested the orbital moments against measurements.", "The remaining notes are on the crystal's structure and ground state.", "r²SCAN can make the volume of a compound of divalent Eu 5% too small.", "r²SCAN puts europium's filled 4f states too high, so the real gap may be much wider than r²SCAN's.", "r²SCAN+rVV10 can choose the wrong magnetic order, or give one to a crystal that really has none."], "caution": "Some of these results are doubtful; see the notes after them.", "structure": {"cell": {"a": 4.569, "c": 11.417}, "sites": [["Eu", "2b", "1/3", "2/3", 0], ["H", "2a", 0, 0, 0.2201], ["S", "2a", 0, 0, 0.1025], ["Br", "2b", "1/3", "2/3", 0.3534]], "relaxed_in": "r²SCAN+rVV10", "starting_structure": "a calculated one, made by putting other elements into a structure from the Materials Project or the Crystallography Open Database and relaxing it with the learned potential PET-OMat"}, "values": {"anisotropy_constant_MJ_per_m3": 0.15, "anisotropy_energy_meV_per_magnetic_atom": 0.095, "easy_axis": "c", "direction_is_clear_of_the_known_error": false, "spin_magnetisation_T": 0.79, "orbital_moments_μB": {"spins along c": {"Eu": -0.012}, "spins along a": {"Eu": -0.012}}}, "ground_state": {"method": "r²SCAN+rVV10", "program": "dft", "energy_above_hull_meV_per_atom": 76, "magnetic_order": "ferromagnetic", "kind_of_order_is_decided_in_this_method": false}, "notes_on_the_results": {"notes": ["Spin–orbit coupling is added to the collinear state by second variation, and then self-consistently. In r²SCAN the spin moments within atomic spheres are Eu 6.86 μB. Without spin–orbit coupling, and on a rough k-mesh, the gap is about 0.9 eV. With the coupling, the narrowest in the self-consistent runs is 0.62 eV.", "The easy axis comes out as c. Spins at right angles to it, along a, cost 0.095 meV per magnetic atom more, so K = 0.147 MJ/m³, to within about 0.022 from the k-points and their smearing. K is less than semilocal functionals can miss by for half-filled f shells, so which direction is easier isn't settled.", "In meV per magnetic atom, the energy along a less that along c is made of +0.162 from spin–orbit coupling in second variation, +0.003 from making it self-consistent and −0.070 from the dipolar fields between the atoms (without a sample's shape). Half the change in each element's spin–orbit energy is Eu +0.156, H +0.000, S +0.000, Br +0.007. That splits what two elements cause together equally between them, and would add up to the first part if second order were exact.", "Orbital moments are means over a site's atoms, projected on orthogonalised (Löwdin) atomic orbitals, in second variation, and positive where parallel to the atom's spin.", "The anisotropy field 2|K|/M would be 0.47 T and the hardness 0.54, but no field, magnetic hardness or energy product is given as a value, since K's sign isn't settled.", "The dipolar part is summed over the spin density of the run without spin–orbit coupling. It leaves out each atom's field on itself, taking an atom to be all the points that lie nearest to it.", "In its projected form, r²SCAN sees the spin density only along the direction that is being tested, so a tilt of the spins away from that direction has no exchange field.", "The finest k-mesh has 864 points, with a smearing of 0.05 eV. The directions are compared by their free energies at that smearing. The PAW data and the cutoff, of 561 eV, are the defaults of the DFT code.", "The remaining notes are on the crystal's structure and ground state.", "The magnetic order is undecided, since the lowest states are too close to rank with confidence.", "The gap depends on the order: in r²SCAN+rVV10 and on the same k-points, another state, with opposed spins and no net moment, has a gap that is 0.10 eV wider."]}, "run_times": {"this_property": ["r²SCAN single point (8 atoms, 108 k-points, spin-polarised): 8 s on 8 vCPUs (Intel Xeon).", "NumPy and SciPy, dipolar sum over the spin density: 3 s on 8 vCPUs (Intel Xeon).", "r²SCAN single point with force-theorem magnetic anisotropy, continued from the converged state (8 atoms, 108 k-points, 864-point k-mesh for the non-self-consistent bands, spin-polarised): 45 s on 8 vCPUs (Intel Xeon).", "r²SCAN+SOC single point, 2 runs (8 atoms, 864 k-points, non-collinear): 57 s to 3.3 min each on 8 vCPUs (Intel Xeon).", "Together these used 42 vCPU-minutes."]}}